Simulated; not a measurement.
{"formula": "Sr2InSn6", "space_group": "Immm", "property": "plasma frequency and Fermi velocity", "method": {"name": "r²SCAN", "program": "The DFT code and BoltzTraP2 26.3.1", "known_error": "In our tests on 28 metals, its plasma frequencies missed the measured ones by 13% in the median and were mostly too high, most of all in the magnets Fe and FeSn, at 1.7 and 2.6 times the measured."}, "notes": ["BoltzTraP2 interpolated the bands from 2349 irreducible k-points. The sums over the Fermi surface are at 300 K, without spin–orbit coupling. The plasma frequency is Drude's, unscreened. All electrons are taken to have one mean free path λ, which isn't calculated. Correlations that make electrons heavier are left out.", "The remaining notes are on the crystal's structure and ground state.", "r²SCAN puts grey tin, the reference for Sn, about 0.1 eV per atom too far below white tin, the metal (against the real difference in Mehl et al., arXiv:2010.07168). So a metal's formation energy can be about 0.1 eV too high for each Sn atom, as our fit to measured intermetallics also finds, with a wide scatter. That changes its energy above the hull only where elemental Sn is a competing phase."], "values": {"plasma_frequency_eV": 4.43, "rms_fermi_velocity_1e5_m_per_s": 7.95, "resistivity_times_mean_free_path_1e-16_ohm_m2": 20.8, "lowest_plasma_frequency_eV": 3.61, "highest_plasma_frequency_eV": 4.86, "resistivity_times_mean_free_path_along_best_axis_1e-16_ohm_m2": 17.8, "resistivity_times_mean_free_path_along_worst_axis_1e-16_ohm_m2": 28.2}, "structure": {"cell": {"a": 4.647, "b": 7.282, "c": 16.74}, "sites": [["Sr", "4i", 0, 0, 0.3837], ["In", "2b", 0, 0.5, 0.5], ["Sn", "4g", 0, 0.2609, 0], ["Sn", "8l", 0, 0.1996, 0.1968]], "relaxed_in": "r²SCAN", "starting_structure": "a calculated one from the Alexandria database"}, "ground_state": {"method": "r²SCAN", "program": "dft", "energy_above_hull_meV_per_atom": 100, "magnetic_order": "none"}, "notes_on_the_results": {"notes": ["The plasma frequency is 4.86 eV along b, 4.72 along c and 3.61 along a, with a root mean square of 4.43. On their own k-mesh, these sums have 0.37 states per eV and atom at the Fermi level.", "The resistivity times λ is 17.8 × 10⁻¹⁶ Ω m² along b, 18.9 along c and 28.2 along a, with a harmonic mean of 20.8."]}, "run_times": {"this_property": ["r²SCAN single point with band energies, 9 runs (9 atoms, 200 k-points): from 15 s (bands at 65 k-points) to 80 s (bands at 2,349 k-points) on 16 vCPUs (Intel Xeon), summing to 5.0 min.", "BoltzTraP2, band interpolation and Boltzmann transport, 5 runs (9 atoms, 5 bands): from 5 s (65 irreducible k-points) to 31 s (2,349 irreducible k-points) on 4 vCPUs (AMD EPYC), summing to 59 s.", "Together these used 84 vCPU-minutes."]}}